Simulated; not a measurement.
{"formula": "VTc2Se4", "space_group": "P1", "property": "electric field gradients and quadrupole couplings", "method": {"name": "r²SCAN", "program": "dft", "known_error": "In our tests on 74 crystals, 83 quadrupole couplings of various elements lay typically 10% from the measured ones, and within 25% four times in five, though small ones can be far off."}, "notes": ["The gradients are for atoms at rest. Vzz is the tensor's principal value of largest size. A coupling is the size of eQVzz/h, for the isotope's tabulated quadrupole moment Q (Stone, IAEA, INDC(NDS)-0833, 2021). A site's number counts its element's sites in the structure's order."], "caution": "Some of these results are doubtful; see the notes after them.", "structure": {"cell": {"a": 6.631, "b": 6.671, "c": 6.709, "alpha": 93.55, "beta": 93.61, "gamma": 93.39}, "sites": [["V", "1a", 0, 0, 0], ["V", "1a", 0.1412, 0.1829, 0.6761], ["Tc", "1a", 0.0416, 0.3496, 0.2065], ["Tc", "1a", 0.1796, 0.5235, 0.8987], ["Tc", "1a", 0.3429, 0.2087, 0.0289], ["Tc", "1a", 0.8389, 0.3044, 0.8582], ["Se", "1a", 0.2029, 0.0349, 0.3202], ["Se", "1a", 0.3093, 0.8857, 0.8132], ["Se", "1a", 0.3755, 0.5418, 0.2268], ["Se", "1a", 0.4674, 0.3758, 0.7201], ["Se", "1a", 0.7144, 0.1344, 0.1673], ["Se", "1a", 0.8212, 0.9704, 0.6669], ["Se", "1a", 0.8662, 0.6348, 0.0647], ["Se", "1a", 0.9681, 0.4889, 0.5696]], "relaxed_in": "r²SCAN", "starting_structure": "a guess, made by putting other elements into another crystal's structure, and relaxing or resizing it with learned potentials"}, "values": {"sites": {"V1": {"Vzz_1e21_V_per_m2": -3.39, "asymmetry": 0.6, "Vzz_axis": "at 41° to its shortest bond (to Se)", "isotope": "51V", "quadrupole_coupling_size_MHz": 4.26, "highest_NQR_line_MHz": 0.879}, "V2": {"Vzz_1e21_V_per_m2": 4.09, "asymmetry": 0.88, "Vzz_axis": "at 83° to its shortest bond (to Se)", "isotope": "51V", "quadrupole_coupling_size_MHz": 5.15, "highest_NQR_line_MHz": 1.01}, "Tc1": {"Vzz_1e21_V_per_m2": 4.92, "asymmetry": 0.89, "isotope": "99Tc", "quadrupole_coupling_size_MHz": 15.3, "highest_NQR_line_MHz": 2.38}, "Tc2": {"Vzz_1e21_V_per_m2": -4.16, "asymmetry": 0.49, "isotope": "99Tc", "quadrupole_coupling_size_MHz": 13.0, "highest_NQR_line_MHz": 2.12}, "Tc3": {"Vzz_1e21_V_per_m2": -6.5, "asymmetry": 0.65, "isotope": "99Tc", "quadrupole_coupling_size_MHz": 20.3, "highest_NQR_line_MHz": 3.26}, "Tc4": {"Vzz_1e21_V_per_m2": -6.12, "asymmetry": 0.73, "isotope": "99Tc", "quadrupole_coupling_size_MHz": 19.1, "highest_NQR_line_MHz": 3.04}, "Se1": {"Vzz_1e21_V_per_m2": -11.0, "asymmetry": 0.28}, "Se2": {"Vzz_1e21_V_per_m2": 10.3, "asymmetry": 0.59}, "Se3": {"Vzz_1e21_V_per_m2": 0.49, "asymmetry": 0.61}, "Se4": {"Vzz_1e21_V_per_m2": -12.5, "asymmetry": 0.39}, "Se5": {"Vzz_1e21_V_per_m2": -11.9, "asymmetry": 0.45}, "Se6": {"Vzz_1e21_V_per_m2": 7.28, "asymmetry": 0.86}, "Se7": {"Vzz_1e21_V_per_m2": -5.95, "asymmetry": 0.63}, "Se8": {"Vzz_1e21_V_per_m2": 9.7, "asymmetry": 0.94}}}, "ground_state": {"method": "r²SCAN", "program": "dft", "energy_above_hull_meV_per_atom": 0, "magnetic_order": "none"}, "notes_on_the_results": {"notes": ["By Löwdin's projections, V1's d orbitals hold 3.89 electrons, and dxy + dx²−y² − (dxz + dyz)/2 − dz² is −0.23, with z along the axis of Vzz; V2's d orbitals hold 3.88 electrons, and dxy + dx²−y² − (dxz + dyz)/2 − dz² is +0.24, with z along the axis of Vzz. These counts move charge from anions to cations, so they compare only between sites with like neighbours, and to about 0.03 electron. A positive imbalance makes Vzz more positive, but uneven p orbitals, which aren't counted, often outweigh it.", "At Tc1, Tc2, Tc3, Tc4, Se1, Se2, Se3, Se4, Se5, Se6, Se7 and Se8, a coarser mesh of k-points may change the gradient by up to a quarter, or by 0.04 × 10²¹ V/m² where it is small.", "Where the asymmetry is near 1, Vzz's sign and axis say little.", "The remaining notes are on the crystal's structure and ground state.", "The ground state's bands, in r²SCAN, touch or overlap only slightly, and that functional can close a real gap."]}, "run_times": {"this_property": ["r²SCAN single point with electric field gradients, 2 runs (14 atoms): 2.1 min (686 k-points) and 2.8 min (360 k-points) on 16 vCPUs.", "r²SCAN single point (14 atoms, 360 k-points): 4.1 min on 16 vCPUs (Intel Xeon).", "Together these used 2.4 vCPU-hours."]}}